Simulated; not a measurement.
{"formula": "TiTaGeC", "space_group": "P6_3mc", "property": "surface energy and work function", "of": {"face": "(1 0 -1 1)", "terminations": ["Ta, with C at 1.13 Å beneath it as cut", "Ge, with Ta at 0.46 Å and C at 1.09 Å beneath it as cut"]}, "method": {"name": "r²SCAN on a slab", "program": "dft", "known_error": "In our r²SCAN tests, work functions were 0.2 eV too low on average and up to 0.7 (37 faces of 16 crystals), and five elements' mean surface energies within 21% of measurement; compounds' are untested."}, "notes": ["The surface stress is rough: in our test on one face of a metal, it went from 0.8 to 1.9 N/m with the mesh and the thickness.", "The cut isn't flat, but goes round some atoms.", "The cut breaks 9.7 Ta–Ta (3.12 Å), 9.7 Ti–Ta (2.98 Å), 9.7 Ti–Ti (3.12 Å), 7.3 Ta–Ge (2.76 Å), 4.8 Ta–C (2.18 Å), 4.8 Ti–C (2.13 Å) and 4.8 Ti–Ge (2.71 Å) bonds per nm², for the two new faces together.", "The slab's two sides differ, so its energy and stress are their means, and any pair of numbers is in the order of the terminations.", "The slab is bare and stoichiometric. A learned potential (PET-OMat) chose its cut and starting positions, from which r²SCAN relaxed it, with its middle held. A reconstruction may have been missed, and no other thickness was tried.", "The values leave out spin–orbit coupling."], "structure": {"cell": {"a": 3.117, "c": 12.985}, "sites": [["Ti", "2b", "1/3", "2/3", 0], ["Ta", "2b", "1/3", "2/3", 0.317], ["Ge", "2b", "1/3", "2/3", 0.6561], ["C", "2a", 0, 0, 0.4123]], "relaxed_in": "r²SCAN", "starting_structure": "a calculated one from the Open Quantum Materials Database", "slab": {"atoms": 32, "thickness_A": 10.6, "surface_cell": {"a": 3.12, "b": 13.35, "gamma": 83.3}}}, "values": {"mean_surface_energy_J_per_m2": 2.06, "work_function_eV": [3.98, 3.99], "mean_tensile_surface_stress_averaged_over_directions_N_per_m": 3.1, "outer_atoms_move_out_from_slab_middle_A": [{"Ta": -0.22}, {"Ge": 0.0}]}, "ground_state": {"method": "r²SCAN", "program": "dft", "energy_above_hull_meV_per_atom": 2, "magnetic_order": "none"}, "run_times": {"this_property": ["The learned potential PET-OMat, first guess at the structure, which DFT may not use (8 atoms): 7 s on 4 vCPUs (Intel Xeon).", "The learned potential PET-OMat, screening and relaxations of candidate slabs, 3 runs (at most 112 atoms): from 42 s (1 face) to 3.1 min (13 faces) on 16 vCPUs (AMD EPYC), summing to 4.7 min.", "r²SCAN relaxation in a fixed cell (8 atoms, 144 k-points, cell with vacuum, 4 steps): 33 s on 4 vCPUs (Intel Xeon).", "r²SCAN relaxation in a fixed cell, 2 runs (32 atoms, 36 k-points, cell with vacuum, 6 steps): 56 to 71 s each on 16 vCPUs.", "r²SCAN single point, 4 runs (8 atoms): from 25 s (324 k-points, cell with vacuum) to 3.0 min (2,250 k-points) on 4 vCPUs (Intel Xeon), summing to 5.9 min.", "r²SCAN single point, 2 runs (32 atoms, 90 k-points, cell with vacuum): 44 s to 2.0 min each on 16 vCPUs (AMD EPYC).", "Together these used 3.0 vCPU-hours.", "These runs were for 3 cuts of its faces together."]}}